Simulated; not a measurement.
{"formula": "Nd2Ta2O7Cl2", "space_group": "C2/m", "property": "infrared spectrum", "method": {"name": "r²SCAN, from the harmonic vibrations at Γ and the Born charges", "program": "our DFT code", "known_error": "In our tests of r²SCAN on 200 measured infrared and Raman lines of 41 crystals, half of the frequencies were within 1.6% and nine in ten within 7%, soft ones worst, but no intensity was compared with a measurement; none of those tests used our PAW files with 4f in the core."}, "notes": ["By symmetry, the optical modes are 12Ag + 6Bg, seen in Raman spectra alone; and 6Au + 12Bu, seen in infrared spectra alone.", "Only a few kinds of bond are examined in naming a mode's motion, so it may also stretch others.", "The lines are at their harmonic, transverse frequencies. Stability away from Γ wasn't calculated. Intensities are areas, averaged over directions and for a mole of the formula as it's written. A relative one has the largest as 100, and is null where symmetry forbids the line. Brackets give the direction of the field that is absorbed. Only the main shares of the kinetic energy are given.", "The values leave out spin–orbit coupling.", "The remaining notes are on the crystal's structure and ground state.", "Nd is calculated as trivalent, with its 4f electrons held in the core, so their moment and levels are left out. Its PAW file is pslibrary's, regenerated with an added f projector that was set by agreement with VASP.", "The gap in r²SCAN is usually too narrow, but the 4f levels that are left out, above all Pr's and Tb's, can really lie inside a wide gap, and make the real one narrower still.", "The ground state's values with spin–orbit coupling are our DFT code's without it, plus the changes that VASP finds in r²SCAN, since our DFT code can't add it with our PAW files that hold 4f electrons in the core."], "caution": "Some of these results are doubtful; see the notes after them.", "values": {"infrared_active_lines": 18, "strongest_line_cm-1": 219, "its_intensity_km_per_mol": 3128, "total_intensity_km_per_mol": 16123, "highest_polar_longitudinal_frequency_cm-1": 907, "lines": [{"frequency_cm-1": 64, "symmetry": "Bg", "relative_intensity": null, "raman_active": true, "kinetic_energy": "Ta 92%"}, {"frequency_cm-1": 98, "symmetry": "Au (∥ b)", "relative_intensity": 11, "raman_active": false, "kinetic_energy": "Ta 53%, Nd 33%"}, {"frequency_cm-1": 100, "symmetry": "Bu (⊥ b)", "relative_intensity": 0, "raman_active": false, "kinetic_energy": "Ta 46%, Nd 44%"}, {"frequency_cm-1": 117, "symmetry": "Ag", "relative_intensity": null, "raman_active": true, "kinetic_energy": "Nd 71%, Ta 26%"}, {"frequency_cm-1": 118, "symmetry": "Bg", "relative_intensity": null, "raman_active": true, "kinetic_energy": "Nd 87%"}, {"frequency_cm-1": 129, "symmetry": "Ag", "relative_intensity": null, "raman_active": true, "kinetic_energy": "Nd 59%, Ta 22%"}, {"frequency_cm-1": 165, "symmetry": "Bu (⊥ b)", "relative_intensity": 0, "raman_active": false, "kinetic_energy": "Cl 69%, Ta 18%"}, {"frequency_cm-1": 169, "symmetry": "Au (∥ b)", "relative_intensity": 14, "raman_active": false, "kinetic_energy": "Cl 71%, Nd 26%"}, {"frequency_cm-1": 184, "symmetry": "Ag", "relative_intensity": null, "raman_active": true, "kinetic_energy": "Ta 37%, Nd 33%, Cl 16%"}, {"frequency_cm-1": 185, "symmetry": "Bu (⊥ b)", "relative_intensity": 22, "raman_active": false, "kinetic_energy": "Nd 42%, O 21%, Cl 20%"}, {"frequency_cm-1": 197, "symmetry": "Bg", "relative_intensity": null, "raman_active": true, "kinetic_energy": "Cl 94%"}, {"frequency_cm-1": 208, "symmetry": "Ag", "relative_intensity": null, "raman_active": true, "kinetic_energy": "Cl 80%"}, {"frequency_cm-1": 211, "symmetry": "Bu (⊥ b)", "relative_intensity": 30, "raman_active": false, "kinetic_energy": "Cl 48%, Nd 33%, O 18%"}, {"frequency_cm-1": 219, "symmetry": "Au (∥ b)", "relative_intensity": 100, "raman_active": false, "kinetic_energy": "O 84%"}, {"frequency_cm-1": 225, "symmetry": "Bu (⊥ b)", "relative_intensity": 15, "raman_active": false, "kinetic_energy": "O 72%, Cl 22%"}, {"frequency_cm-1": 226, "symmetry": "Ag", "relative_intensity": null, "raman_active": true, "kinetic_energy": "Cl 78%"}, {"frequency_cm-1": 236, "symmetry": "Ag", "relative_intensity": null, "raman_active": true, "kinetic_energy": "Ta 65%"}, {"frequency_cm-1": 254, "symmetry": "Bu (⊥ b)", "relative_intensity": 5, "raman_active": false, "kinetic_energy": "O 92%"}, {"frequency_cm-1": 292, "symmetry": "Au (∥ b)", "relative_intensity": 20, "raman_active": false, "kinetic_energy": "O 99%"}, {"frequency_cm-1": 296, "symmetry": "Bg", "relative_intensity": null, "raman_active": true, "kinetic_energy": "O 100%"}, {"frequency_cm-1": 305, "symmetry": "Ag", "relative_intensity": null, "raman_active": true, "kinetic_energy": "O 89%"}, {"frequency_cm-1": 323, "symmetry": "Ag", "relative_intensity": null, "raman_active": true, "kinetic_energy": "O 82%, Ta 16%"}, {"frequency_cm-1": 331, "symmetry": "Bu (⊥ b)", "relative_intensity": 7, "raman_active": false, "kinetic_energy": "O 96%"}, {"frequency_cm-1": 346, "symmetry": "Au (∥ b)", "relative_intensity": 2, "raman_active": false, "kinetic_energy": "O 99%"}, {"frequency_cm-1": 357, "symmetry": "Bg", "relative_intensity": null, "raman_active": true, "kinetic_energy": "O 99%"}, {"frequency_cm-1": 375, "symmetry": "Ag", "relative_intensity": null, "raman_active": true, "kinetic_energy": "O 94%"}, {"frequency_cm-1": 381, "symmetry": "Bu (⊥ b)", "relative_intensity": 25, "raman_active": false, "kinetic_energy": "O 82%"}, {"frequency_cm-1": 412, "symmetry": "Bu (⊥ b)", "relative_intensity": 46, "raman_active": false, "kinetic_energy": "O 92%"}, {"frequency_cm-1": 464, "symmetry": "Ag", "relative_intensity": null, "raman_active": true, "kinetic_energy": "O 94%", "motion": "stretches Ta–O"}, {"frequency_cm-1": 499, "symmetry": "Bu (⊥ b)", "relative_intensity": 81, "raman_active": false, "kinetic_energy": "O 92%", "motion": "stretches Ta–O"}, {"frequency_cm-1": 554, "symmetry": "Bg", "relative_intensity": null, "raman_active": true, "kinetic_energy": "O 100%", "motion": "stretches Ta–O"}, {"frequency_cm-1": 575, "symmetry": "Au (∥ b)", "relative_intensity": 61, "raman_active": false, "kinetic_energy": "O 100%", "motion": "stretches Ta–O"}, {"frequency_cm-1": 631, "symmetry": "Ag", "relative_intensity": null, "raman_active": true, "kinetic_energy": "O 97%", "motion": "stretches Ta–O"}, {"frequency_cm-1": 636, "symmetry": "Bu (⊥ b)", "relative_intensity": 43, "raman_active": false, "kinetic_energy": "O 98%", "motion": "stretches Ta–O"}, {"frequency_cm-1": 693, "symmetry": "Ag", "relative_intensity": null, "raman_active": true, "kinetic_energy": "O 98%", "motion": "stretches Ta–O"}, {"frequency_cm-1": 856, "symmetry": "Bu (⊥ b)", "relative_intensity": 29, "raman_active": false, "kinetic_energy": "O 99%", "motion": "stretches Ta–O"}]}, "structure": {"cell": {"a": 15.408, "b": 3.923, "c": 6.912, "beta": 113.61}, "sites": [["Nd", "4i", 0.3085, 0, 0.3358], ["Ta", "4i", 0.0344, 0, 0.2977], ["O", "2a", 0, 0, 0], ["O", "4i", 0.0809, 0, 0.6528], ["O", "4i", 0.1741, 0, 0.4298], ["O", "4i", 0.4553, 0, 0.6638], ["Cl", "4i", 0.3219, 0, 0.9333]], "relaxed_in": "r²SCAN", "starting_structure": "a calculated one from the Materials Project"}, "ground_state": {"method": "r²SCAN", "program": "our DFT code", "energy_above_hull_meV_per_atom": 0, "magnetic_order_without_4f_moments": "none"}, "notes_on_the_results": {"notes": ["The second strongest line, at 499 cm⁻¹, is 81% as strong as the strongest, so a small error could make them change places.", "The Born charges, as means over directions and each element's atoms, are 4.03 for Nd, 7.01 for Ta, −2.80 for O and −1.23 for Cl. A line's dipole needn't follow from the mean Born charges, since their principal values run from −6.74 to −1.02 for O and from −1.60 to −0.88 for Cl."]}, "run_times": {"this_property": ["Our DFT code, r²SCAN DFPT Γ-point phonons, permittivity and Born charges with their ground state (13 atoms, 48 k-points, 96-point k-mesh for the field's response in a reduced basis, 720-point k-mesh for the sum of the electric susceptibility): 6.7 min on 16 vCPUs (AMD EPYC)."]}}